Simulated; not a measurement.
{"formula": "YSc2Fe9", "space_group": "R-3m", "property": "magnetocrystalline anisotropy and orbital moments", "method": {"name": "r²SCAN with spin–orbit coupling, in the projected form, by second variation, summed by tetrahedra, without the spins' canting", "program": "dft", "known_error": "On 20 ferromagnetic metals in our tests, given their measured structures and orders, it had the measured easy direction for 16 and the anisotropy constant within a factor of two for 10, but another order can reverse its sign. r²SCAN has no unique form for spins that can tilt. On 60 random magnets with small cells, in the DFT code but with smearing, older PAW data and coarser k-meshes, the spin–orbit part in its multicollinear form, which we trust less, differed from the projected form's by a median of 21%, and had the other sign for 6."}, "notes": ["The anisotropy is for 0 K, and includes the dipolar energy. We haven't tested the orbital moments against measurements.", "An element's sites are numbered as they come in the structure.", "The remaining notes are on the crystal's structure and ground state.", "r²SCAN puts the magnetic metals Cr, Fe and Co too low in energy beside many of their compounds, so one that has been made can seem unstable, most of all where that element is among its competing phases.", "r²SCAN can give a metal moments that are too large, or that the real one lacks, and can choose the wrong order."], "structure": {"cell": {"a": 5.051, "c": 23.95}, "sites": [["Y", "3a", 0, 0, 0], ["Sc", "6c", 0, 0, 0.1439], ["Fe", "3b", 0, 0, 0.5], ["Fe", "6c", 0, 0, 0.3329], ["Fe", "18h", 0.1666, 0.8334, 0.2501]], "relaxed_in": "r²SCAN", "starting_structure": "a calculated one from the Alexandria database"}, "values": {"anisotropy_constant_MJ_per_m3": -0.48, "anisotropy_energy_meV_per_magnetic_atom": -0.058, "easy_plane_at_right_angles_to": "c", "direction_is_clear_of_the_k_point_error": true, "field_that_turns_it_out_of_the_plane_T": 0.96, "spin_magnetisation_T": 1.25, "orbital_moments_μB": {"spins along c": {"Y": -0.008, "Sc": -0.004, "Fe1": 0.037, "Fe2": 0.036, "Fe3": 0.043}, "spins along a": {"Y": -0.006, "Sc": -0.001, "Fe1": 0.043, "Fe2": 0.045, "Fe3": 0.043}}}, "ground_state": {"method": "r²SCAN", "program": "dft", "energy_above_hull_meV_per_atom": 11, "magnetic_order": "ferrimagnetic"}, "notes_on_the_results": {"notes": ["Spin–orbit coupling is added to the collinear state by second variation. In r²SCAN the spin moments within atomic spheres are Y −0.37, Sc −0.70, Fe1 2.45, Fe2 2.66, Fe3 2.62 μB. The magnetic atoms are taken to be those of Fe1, Fe2 and Fe3.", "The spins lie in the plane at right angles to c. Along c they cost 0.058 meV per magnetic atom more, so K = −0.48 MJ/m³, to within about 0.01 from the k-points and how they are summed.", "In meV per magnetic atom, the energy along a less that along c is made of −0.075 from spin–orbit coupling in second variation with smearing, +0.000 from removing the smearing and +0.017 from the dipolar fields between the atoms (without a sample's shape). Half the change in each element's spin–orbit energy is Y −0.009, Sc +0.000, Fe −0.067. That splits what two elements cause together equally between them, and would add up to the first part if second order were exact.", "Orbital moments are means over a site's atoms, projected on orthogonalised (Löwdin) atomic orbitals, in second variation, and positive where parallel to the atom's spin.", "As a magnet it has no easy axis, and so no magnetic hardness.", "The dipolar part is summed over the spin density of the run without spin–orbit coupling. It leaves out each atom's field on itself, taking an atom to be all the points that lie nearest to it. With touching spheres as the atoms, it would be +0.018 meV per magnetic atom, in place of +0.017.", "In its projected form, r²SCAN sees the spin density only along the direction that is being tested, so a tilt of the spins away from that direction has no exchange field. Symmetry lets the spins cant when they lie along some of these directions. The projected form leaves out the energy of that canting, which can exceed the whole anisotropy, and reverse its sign.", "The finest k-mesh has 2,048 points. The directions' energies are summed on it by tetrahedra, which have no smearing but converge more slowly with the k-mesh. The density, the spin and orbital moments and the elements' shares have a Gaussian smearing of 0.1 eV. The PAW data and the cutoff, of 561 eV, are the defaults of the DFT code."]}, "run_times": {"this_property": ["r²SCAN single point (12 atoms, 256 k-points, spin-polarised): 25 s on 4 vCPUs (Intel Xeon).", "NumPy and SciPy, dipolar sum over the spin density: 8 s on 4 vCPUs (Intel Xeon).", "r²SCAN single point with force-theorem magnetic anisotropy, continued from the converged state (12 atoms, 256 k-points, 2,048-point k-mesh for the non-self-consistent bands, spin-polarised): 4.3 min on 4 vCPUs (Intel Xeon).", "Together these used 19 vCPU-minutes."]}}